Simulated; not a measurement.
{"formula": "C12H9GdN2O8", "space_group": "Cc", "property": "magnetic ordering temperature, exchange couplings and magnons", "method": {"name": "r²SCAN+rVV10 fit to collinear orders' energies, with a classical Monte Carlo", "program": "The DFT code and UppASD 6.0.2", "known_error": "Our tests had too few crystals with such spins to give its error."}, "notes": ["These values belong to the calculated collinear order, which may well not be the real one, and another order would have others.", "The couplings are from the energies of collinear orders, with the relaxed crystal held. 11 runs were made, in cells of up to 128 atoms. The k-meshes have 8 to 18 points.", "The remaining notes are on the crystal's structure and ground state.", "The gap in r²SCAN+rVV10 is typically 20 to 30% too narrow, by our tests.", "r²SCAN+rVV10 can choose the wrong magnetic order, or give one to a crystal that really has none."], "caution": "The crystal's structure or ground state is in some doubt; see the notes after the results.", "structure": {"cell": {"a": 17.571, "b": 10.232, "c": 7.278, "beta": 97.23}, "sites": [["N", "4a", 0, 0.0906, 0], ["N", "4a", 0.0276, 0.3217, 0.8662], ["H", "4a", 0.1172, 0.2152, 0.4132], ["H", "4a", 0.1102, 0.4042, 0.2329], ["H", "4a", 0.2054, 0.0943, 0.8815], ["H", "4a", 0.2281, 0.4547, 0.8023], ["H", "4a", 0.2386, 0.1379, 0.3235], ["H", "4a", 0.2594, 0.2243, 0.1585], ["H", "4a", 0.2823, 0.1988, 0.739], ["H", "4a", 0.3355, 0.0784, 0.7273], ["H", "4a", 0.488, 0.2645, 0.0255], ["Gd", "4a", 0.3944, 0.2397, 0.4553], ["C", "4a", 0.0131, 0.1415, 0.5025], ["C", "4a", 0.0361, 0.4449, 0.8118], ["C", "4a", 0.0691, 0.1057, 0.9421], ["C", "4a", 0.0837, 0.1301, 0.441], ["C", "4a", 0.0884, 0.2419, 0.8962], ["C", "4a", 0.107, 0.4965, 0.7826], ["C", "4a", 0.1139, 0.0065, 0.4123], ["C", "4a", 0.1639, 0.2898, 0.8805], ["C", "4a", 0.1711, 0.4191, 0.8189], ["C", "4a", 0.399, 0.4684, 0.1139], ["C", "4a", 0.465, 0.0241, 0.7798], ["C", "4a", 0.4734, 0.472, 0.0345], ["O", "4a", 0.1811, -0.0001, 0.3487], ["O", "4a", 0.2256, 0.2186, 0.9227], ["O", "4a", 0.2682, 0.2142, 0.2935], ["O", "4a", 0.3077, 0.1472, 0.6511], ["O", "4a", 0.36, 0.4279, 0.6096], ["O", "4a", 0.3808, 0.3626, 0.185], ["O", "4a", 0.4035, 0.0267, 0.3243], ["O", "4a", 0.4688, 0.1355, 0.7096]], "relaxed_in": "r²SCAN+rVV10", "starting_structure": "a measured one from the Crystallography Open Database"}, "values": {"curie_temperature_K": null}, "ground_state": {"method": "r²SCAN+rVV10", "program": "dft", "energy_above_hull_meV_per_atom": 171, "magnetic_order": "ferromagnetic", "kind_of_order_is_decided_in_this_method": false}, "notes_on_the_results": {"notes": ["They are fitted to E = −Σ J e·e over pairs of unit vectors, so a positive J favours parallel spins. There are 4 couplings, out to 9.1 Å, which take in those of longer bonds. Of the couplings, 2 are too small to tell from none, and taken as none. The fit misses the energies by 0.00 meV per spin, where those energies span 0.00 meV per spin. The spins are Gd 7.0 μB, by the orders' net moments.", "No coupling reaches 0.01 meV, so its spins are as good as free, and there are no values.", "The remaining notes are on the crystal's structure and ground state.", "The magnetic order is undecided, since the lowest states are too close to rank with confidence."]}, "run_times": {"this_property": ["r²SCAN+rVV10 single point, 11 runs (spin-polarised): from 25 s (64 atoms, 18 k-points) to 55 s (128 atoms, 12 k-points) on 16 vCPUs (AMD EPYC), summing to 7.7 min."]}}